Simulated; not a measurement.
{"material": "amorphous Ge₃₀As₅Se₆₅", "family": "infrared chalcogenide glasses", "design": {"base": "Se", "second": "Ge", "second_percent": 30, "third": "As", "third_percent": 5, "fourth": null, "fourth_percent": 0}, "nominal_atomic_percent": {"As": 5.0, "Ge": 30.0, "Se": 65.0}, "method": "One cell of this glass, which learned potentials quenched from the melt and DFT then relaxed. One cell's values scatter about the glass's. The melts were cooled under a load, which was chosen to bring six trial glasses near their measured densities. So fast a quench leaves more disorder than a real glass has, and the composition may really crystallise or unmix. VASP then calculated the cells in r²SCAN+rVV10 at one k-point, without spin. A cell counts as relaxed if no force is over 0.15 eV/Å. A learned potential proposes how the ions follow a strain or a field, and directions in which it slides are pinned. That can leave one cell's modulus a fifth too high. The moduli are Voigt's averages, an upper bound. Neighbours are counted within 0.4 Å of the sum of their covalent radii but not across four-membered rings, and their means are over the atoms. The mean bond length averages each kind of bond's median. The formation energy is from the elements' crystals and molecules, whose runs had their own cutoff and k-meshes, with no correction. The electrons' responses are plain r²SCAN's. The spectrum is of independent electrons on a finer mesh, with the empty bands raised by HSE06's shift. Tauc's line is fitted where α is 100,000 to 400,000 per cm. The index is at 1550 nm, from that spectrum alone. The index leaves out the defects' absorption, below the Tauc gap or under 0.25 eV in r²SCAN. A nearly gapless cell's index can be a fifth from the others'.", "check_against_measurements": {"summary": "Against measurements on chalcogenide films and glasses, this method's mean error, and its root-mean-square error in a change, were: density 3% low and 4% (32 cases, and 1 with no value); Young's modulus 14% low and 20% (32 cases); index 7% high and 11% (18 cases); dielectric constant κ 4% high and 24% (8 cases, and 2 with no value); Tauc gap 22% low and 29% (27 cases). Over amorphous materials of all sorts, they were 1% high and 2% for 50 bond lengths, and 1% high and 13% for 53 coordination numbers. Between like materials the Tauc gap did no better than predicting no change. There were too few cases to judge dielectric constant κ. No formation energy or thermal conductivity was compared.", "properties": {"density": {"bar": "met", "least_change_taken_as_resolved": "10%"}, "Young's modulus": {"bar": "missed, with an error in a change of 20%, against a bar of 13% and 44% for predicting no change", "least_change_taken_as_resolved": "22%"}, "refractive index": {"bar": "missed, with an error in a change of 11%, against a bar of 3.5% and 22% for predicting no change", "least_change_taken_as_resolved": "13%"}, "mean bond length": {"bar": "missed, with an error in a change of 2.7% among films, against a bar of 2% and 22% for predicting no change", "least_change_taken_as_resolved": "4%"}, "mean coordination number": {"bar": "missed, with an error in a change of 13% (15% among films), against a bar of 10% and 69% for predicting no change", "least_change_taken_as_resolved": "17%"}}, "failed": {"Tauc gap, between like materials": "an error in a change of 29%, against a bar of 9% and 24% for predicting no change"}}, "atoms_in_the_cell": {"As": 4, "Ge": 30, "Se": 64}, "density_g_per_cm3": 4.193, "youngs_modulus_gpa": 14.393, "mean_coordination": 2.633, "mean_bond_length_angstrom": 2.385, "formation_energy_ev_per_atom": -0.187, "bulk_modulus_gpa": 12.905, "shear_modulus_gpa": 5.476, "failures": [], "structure_from_the_learned_potential": {"cubic_cell_side_angstrom": 14.324, "positions_angstrom": {"As": [[13.555, 13.482, 6.698], [5.102, 10.542, 11.757], [1.434, 8.438, 4.665], [1.683, 8.431, 10.73]], "Ge": [[11.141, 3.506, 1.522], [9.452, 11.707, 1.963], [7.444, 3.252, 2.63], [2.354, 3.574, 10.327], [7.826, 12.298, 4.697], [5.431, 5.081, 4.936], [9.749, 0.35, 9.56], [2.997, 13.342, 7.107], [13.192, 0.669, 1.942], [6.01, 3.003, 14.228], [12.126, 2.385, 7.824], [1.571, 14.119, 0.809], [9.927, 8.266, 8.193], [0.964, 11.132, 9.239], [10.28, 9.772, 4.524], [12.886, 8.005, 6.038], [5.303, 7.071, 2.164], [0.894, 5.414, 12.072], [7.157, 10.71, 13.182], [12.26, 6.592, 13.913], [3.592, 1.111, 12.505], [6.798, 9.345, 9.436], [9.103, 12.123, 12.225], [10.488, 9.098, 13.632], [13.357, 3.011, 4.454], [7.167, 0.944, 11.68], [7.11, 6.648, 6.902], [4.19, 11.605, 1.379], [2.679, 8.913, 1.397], [1.699, 2.385, 6.942]], "Se": [[8.474, 12.14, 7.012], [4.708, 11.832, 6.481], [9.995, 12.346, 9.993], [6.012, 2.828, 4.456], [5.261, 5.254, 7.315], [2.526, 10.774, 14.233], [1.256, 13.023, 5.529], [3.529, 13.778, 2.093], [10.932, 7.517, 4.732], [9.028, 9.019, 10.242], [10.879, 1.776, 11.12], [1.397, 2.8, 4.658], [1.767, 13.963, 12.769], [10.783, 4.719, 13.835], [3.797, 1.253, 6.92], [11.614, 7.796, 11.975], [3.233, 5.399, 11.555], [0.628, 8.325, 2.403], [2.47, 12.964, 9.385], [10.189, 10.521, 6.915], [0.438, 3.128, 11.652], [6.999, 3.254, 12.097], [13.203, 11.905, 8.439], [6.55, 11.865, 0.872], [12.272, 8.119, 8.362], [9.634, 3.799, 3.342], [7.359, 6.449, 4.568], [3.662, 5.845, 3.61], [14.272, 1.11, 8.157], [0.292, 6.207, 14.206], [5.437, 13.969, 12.629], [3.804, 1.747, 10.238], [1.886, 9.119, 8.408], [4.067, 9.914, 3.081], [9.116, 6.046, 7.967], [1.797, 4.385, 8.155], [11.592, 11.165, 3.247], [7.133, 1.386, 1.225], [0.012, 6.715, 10.321], [6.713, 4.981, 1.078], [11.455, 3.593, 9.696], [8.98, 13.788, 3.38], [13.079, 4.436, 2.577], [13.98, 12.832, 1.401], [5.382, 8.263, 10.983], [8.039, 10.051, 3.755], [11.045, 11.405, 13.444], [12.399, 0.883, 4.187], [10.578, 0.656, 7.334], [8.151, 8.657, 13.846], [3.644, 2.784, 14.183], [6.124, 11.561, 9.821], [0.34, 10.371, 11.369], [6.589, 8.94, 7.129], [5.588, 13.015, 4.617], [12.266, 4.112, 6.244], [14.057, 9.968, 5.522], [9.016, 0.065, 12.94], [0.785, 1.959, 1.397], [11.607, 8.21, 1.196], [3.757, 7.211, 0.215], [7.444, 0.885, 9.335], [11.326, 1.29, 0.653], [0.28, 6.472, 5.564]]}}, "structure_relaxed_by_dft": {"cubic_cell_side_angstrom": 14.395, "positions_angstrom": {"As": [[13.713, 13.513, 6.863], [5.075, 10.311, 11.919], [1.243, 8.704, 4.679], [1.758, 8.408, 10.752]], "Ge": [[11.17, 3.355, 1.628], [9.417, 11.932, 1.788], [7.482, 3.3, 2.648], [2.33, 3.621, 10.372], [7.913, 12.532, 4.722], [5.384, 5.147, 4.917], [9.818, 0.248, 9.617], [3.136, 13.496, 7.303], [13.346, 0.601, 2.056], [6.145, 3.0, 14.281], [12.222, 2.374, 7.913], [1.68, 14.252, 0.851], [9.709, 8.378, 7.75], [1.09, 11.24, 9.393], [10.464, 10.072, 4.346], [12.758, 8.075, 6.149], [5.309, 7.139, 2.181], [0.813, 5.452, 12.083], [7.157, 10.684, 13.289], [12.179, 6.395, 13.914], [3.657, 1.191, 12.556], [6.929, 9.31, 9.555], [9.104, 11.982, 12.173], [10.438, 8.928, 13.664], [13.438, 3.009, 4.54], [7.26, 0.865, 11.719], [7.034, 6.57, 7.071], [4.259, 11.769, 1.42], [2.69, 9.098, 1.435], [1.717, 2.447, 7.001]], "Se": [[8.602, 12.046, 6.939], [4.95, 12.079, 6.701], [9.863, 12.26, 9.916], [5.947, 2.881, 4.381], [5.082, 5.212, 7.269], [2.574, 10.977, 14.34], [1.404, 12.984, 5.781], [3.651, 13.958, 2.133], [10.868, 7.75, 4.681], [9.195, 9.197, 10.146], [10.991, 1.643, 11.181], [1.415, 2.84, 4.716], [1.834, 14.109, 12.87], [10.803, 4.437, 13.95], [3.839, 1.362, 6.99], [11.226, 7.41, 11.987], [3.171, 5.461, 11.618], [0.577, 8.57, 2.357], [2.582, 13.097, 9.572], [10.793, 11.47, 6.289], [0.426, 3.136, 11.703], [7.141, 3.183, 12.152], [13.374, 12.051, 8.719], [6.571, 12.05, 0.819], [12.091, 7.901, 8.355], [9.659, 3.785, 3.427], [7.316, 6.512, 4.675], [3.641, 5.915, 3.534], [0.023, 1.126, 8.223], [0.169, 6.196, 14.214], [5.445, 14.045, 12.623], [3.847, 1.842, 10.287], [2.024, 9.267, 8.486], [4.116, 10.067, 3.117], [8.891, 6.006, 8.289], [1.675, 4.444, 8.22], [11.63, 11.012, 2.564], [7.288, 1.41, 1.234], [14.364, 6.821, 10.347], [6.78, 5.008, 1.055], [11.518, 3.509, 9.813], [9.167, 13.942, 3.411], [13.115, 4.355, 2.611], [14.248, 12.871, 1.514], [5.593, 8.112, 11.125], [8.178, 10.364, 3.584], [11.097, 11.173, 13.241], [12.57, 0.836, 4.318], [10.742, 0.586, 7.412], [8.151, 8.746, 14.258], [3.773, 2.841, 14.254], [6.007, 11.461, 10.008], [0.516, 10.389, 11.503], [6.341, 8.845, 7.318], [5.643, 13.226, 4.724], [12.341, 4.109, 6.323], [13.865, 10.1, 5.596], [9.08, 14.271, 12.953], [0.783, 1.984, 1.426], [11.632, 8.039, 1.122], [3.758, 7.398, 0.22], [7.526, 0.895, 9.375], [11.381, 1.089, 0.847], [0.192, 6.682, 5.524]]}}, "run_times": ["melt and quench on a learned NEP in LAMMPS, and an anneal on PET-MAD-S 1.6, 6 runs (98 to 102 atoms): 719 to 1,401 s each on 4 vCPUs (AMD EPYC, Intel Xeon).", "r²SCAN+rVV10 relaxation in VASP, 6 runs (98 to 102 atoms): 977 to 2,250 s each on 16 vCPUs (AMD EPYC, Intel Xeon).", "r²SCAN response to a field in VASP, 4 runs (98 to 102 atoms): 1,340 to 2,657 s each on 16 vCPUs (AMD EPYC, Intel Xeon).", "r²SCAN+rVV10 force constants in VASP, 4 runs (98 to 102 atoms): 529 to 784 s each on 16 vCPUs (AMD EPYC, Intel Xeon).", "r²SCAN+rVV10 elastic constants in VASP, 6 runs (98 to 102 atoms): 782 to 1,178 s each on 16 vCPUs (AMD EPYC, Intel Xeon).", "HSE06 levels in VASP, 4 runs (98 to 102 atoms): 147 to 254 s each on 16 vCPUs (AMD EPYC, Intel Xeon).", "r²SCAN optical spectrum in VASP, 4 runs (98 to 102 atoms): 364 to 695 s each on 16 vCPUs (AMD EPYC, Intel Xeon)."]}